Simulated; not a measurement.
{"formula": "Sr2MgPaS5", "space_group": "Cmc2_1", "property": "band gap", "method": {"name": "HSE06, without phonons or spin–orbit coupling", "program": "dft", "known_error": "We have no test on such magnets, and in our tests on four magnetic dioxides of actinides HSE06 missed the measured gap by 0.3 eV on average."}, "notes": ["Whether the gap is direct is judged in the zone of the magnetic cell, which is twice as large as the crystal's primitive cell and folds its bands.", "Spin–orbit coupling, which is left out, splits a partly filled f shell, and may change this gap markedly.", "The remaining notes are on the crystal's structure and ground state.", "Few compounds of Pa have been made, so a missing competing phase is likelier than usual.", "A partly filled 5f shell has several states in r²SCAN, and a calculation can end in one that is up to 0.1 eV per atom above the lowest, with another gap and another ranking of the magnetic orders.", "r²SCAN puts the filled 5f levels of protactinium too high and the empty ones too low, so the real gap may be much wider than r²SCAN's.", "r²SCAN can choose the wrong magnetic order, or give one to a crystal that really has none."], "caution": "The crystal's structure or ground state is in some doubt; see the notes after the results.", "structure": {"cell": {"a": 4.123, "b": 17.15, "c": 12.639}, "sites": [["Sr", "4a", 0, 0.1029, 0], ["Sr", "4a", 0, 0.1256, 0.3856], ["Mg", "4a", 0, 0.4796, 0.224], ["Pa", "4a", 0, 0.2133, 0.6753], ["S", "4a", 0, 0.0572, 0.635], ["S", "4a", 0, 0.2813, 0.0294], ["S", "4a", 0, 0.3041, 0.3162], ["S", "4a", 0, 0.3713, 0.6853], ["S", "4a", 0, 0.4978, 0.9103]], "relaxed_in": "r²SCAN", "starting_structure": "a calculated one from the Alexandria database"}, "values": {"band_gap_eV": 1.8, "gap_type": "indirect, but nearly direct", "least_direct_gap_eV": 1.81, "band_gap_with_spin_orbit_eV": null}, "ground_state": {"method": "r²SCAN", "program": "dft", "energy_above_hull_meV_per_atom": 40, "band_gap_eV": 0.57, "band_gap_with_spin_orbit_eV": 0.42, "magnetic_order": "antiferromagnetic"}, "notes_on_the_results": {"notes": ["HSE06 with spin–orbit coupling isn't set up here for magnets. The change that the coupling makes in r²SCAN would leave a gap of 1.66 eV, but what it does to this partly filled shell there needn't hold in HSE06.", "The remaining notes are on the crystal's structure and ground state.", "The ground state's moments on protactinium are the spins alone, without the orbital moments that spin–orbit coupling brings. The real moments on protactinium, and their order, may be quite different, or they may vanish.", "The ground state's band edges weren't searched for again with spin–orbit coupling, so its gap with that may be too wide."]}, "run_times": {"this_property": ["HSE06 single point with band energies, 2 runs (36 atoms, 8 k-points, bands at 4 k-points, spin-polarised): 17 to 21 min each on 32 vCPUs (Intel Xeon).", "PBEsol+U single point, 2 runs (36 atoms, 4 k-points, spin-polarised): 38 s to 3.0 min each on 4 vCPUs (Intel Xeon).", "PBEsol+U single point (36 atoms, 4 k-points, spin-polarised): 3.1 min on 16 vCPUs (Intel Xeon).", "PBEsol+U search for the lowest filling of the orbitals (36 atoms, 4 k-points, spin-polarised, light settings): 12 min on 4 vCPUs (Intel Xeon).", "Together these used 22 vCPU-hours."]}}